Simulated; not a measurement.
{"formula": "LuCo3", "space_group": "R-3m", "property": "relaxed structure and ground state", "method": {"name": "PBE", "program": "dft", "in_general": "The crystal is relaxed with density functional theory in a plane-wave PAW code, using PBE, a GGA functional, with spin. DFT starts from a learned potential's guess (PET-MAD or PET-OMat) where that lies near the starting structure, and from the starting structure too where the guess goes far. A few collinear magnetic orders are tried wherever a moment survives, and the relaxation keeps the starting symmetry unless such an order lowers it. All this is at 0 K, for perfectly ordered crystals, without zero-point energy, spin–orbit coupling, a Hubbard U or long-range dispersion forces."}, "values": {"volume_Å3_per_atom": 14.07, "density_g_per_cm3": 10.38, "formation_energy_eV_per_atom": -0.215, "band_gap_eV": 0.0, "magnetic_order": "ferromagnetic", "net_spin_moment_μB_per_formula_unit": 3.68, "largest_atomic_spin_moment_μB": 1.53}, "structure": {"cell": {"a": 4.931, "c": 24.054}, "sites": [["Lu", "3a", 0, 0, 0], ["Lu", "6c", 0, 0, 0.1401], ["Co", "3b", 0, 0, 0.5], ["Co", "6c", 0, 0, 0.3351], ["Co", "18h", 0.1647, 0.8353, 0.2512]], "relaxed_in": "PBE", "starting_structure": "a calculated one from the Materials Project", "before_relaxation": {"space_group": "R-3m", "cell": {"a": 4.92, "c": 24.166}, "sites": [["Lu", "3a", 0, 0, 0], ["Lu", "6c", 0, 0, 0.1397], ["Co", "3b", 0, 0, 0.5], ["Co", "6c", 0, 0, 0.3346], ["Co", "18h", 0.1652, 0.8348, 0.2514]]}}, "notes_on_the_results": {"notes": ["Relaxed LuCo₃: space group R-3m, 12 atoms in the primitive cell, 14.07 Å³ per atom, 10.38 g/cm³", "Neighbours: Lu1 has 18 Co (6 at 2.85 and 12 at 3.16 Å) and 2 Lu at 3.37 Å. Lu2 has 12 Co (6 at 2.83, 3 at 2.92 and 3 at 3.02 Å) and 4 Lu (3 at 3.12 and 1 at 3.37 Å). Co1 has 6 Co at 2.49 Å and 6 Lu at 2.92 Å [icosahedron]. Co2 has 9 Co (3 at 2.41, 3 at 2.46 and 3 at 2.85 Å) and 3 Lu at 2.85 Å. Co3 has 7 Co at 2.41 to 2.49 Å and 5 Lu (2 at 2.83, 1 at 3.02 and 2 at 3.16 Å) [icosahedron].", "Formation energy: −0.215 eV per atom, from hcp Lu (space group P6_3/mmc) and ferromagnetic hcp Co (space group P6_3/mmc).", "Magnetism: ferromagnetic, with a net moment of 3.68 μB per formula unit (μ₀M = 0.761 T). The moments within atomic spheres, whose radii are about 0.4 of each atom's shortest bond and so grow with it, are Lu1 −0.13, Lu2 −0.16, Co1 1.33, Co2 1.53, Co3 1.37 μB.", "This is the lowest state found from 13 collinear starts. On the structure relaxed from parallel spins, rougher runs with fewer k-points give the states these energies in meV per Co, by the share of pairs that are opposed: parallel, 0; none of Co3–Co3 at 2.44 Å and all of Co2–Co3 at 2.46 Å, +48; 2/3 of Co3–Co3 at 2.44 Å and 2/3 of Co2–Co3 at 2.46 Å (0.7 to 1.3 μB on Co), +62. With each relaxed and with the full k-points, the best other state lies 45 meV per Co higher. The list leaves out the state without moments, which lies at +95.", "Band gap (PBE): none, so it is a metal. The density of states at the Fermi level, averaged over about 0.1 eV, is 1.25 per eV per atom. Its spin polarisation is 73%, in favour of the minority spin."]}, "run_times": {"this_calculation": ["PBE single point, 5 runs (12 atoms): from 14 s (196 k-points, light settings) to 56 s (500 k-points, spin-polarised) on 4 vCPUs (Intel Xeon), summing to 2.6 min.", "PBE single point, 3 runs (24 atoms, spin-polarised): from 15 s (256 k-points) to 46 s (250 k-points) on 16 vCPUs, summing to 1.7 min.", "PBE relaxation, 4 runs (spin-polarised, 6 steps): from 16 s to 64 s (both of those: 24 atoms, 128 k-points) on 16 vCPUs (Intel Xeon), summing to 2.5 min.", "PBE single point, with its SCF unconverged, 7 runs (spin-polarised, light settings): from 3.2 min to 10 min (both of those: 12 atoms, 196 k-points) on 4 vCPUs (Intel Xeon), summing to 46 min.", "PBE single point, 8 runs (spin-polarised, light settings): from 77 s to 3.3 min (both of those: 12 atoms, 196 k-points) on 16 vCPUs, summing to 17 min.", "PBE single point, 3 runs (spin-polarised, light settings): from 61 s (12 atoms, 196 k-points) to 3.2 min (24 atoms, 98 k-points) on 4 vCPUs (Intel Xeon), summing to 6.3 min.", "PBE single point with band energies (12 atoms, 500 k-points, bands at 150 k-points, spin-polarised): 27 s on 16 vCPUs (Intel Xeon).", "Together these used 9.4 vCPU-hours."]}}